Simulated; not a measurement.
{"formula": "C10H10Br2O6", "space_group": "Cc", "property": "electric field gradients and quadrupole couplings", "method": {"name": "r²SCAN+rVV10", "program": "dft", "known_error": "In our tests on 74 crystals, 83 quadrupole couplings of various elements lay typically 10% from the measured ones, and within 25% four times in five, though small ones can be far off."}, "notes": ["The gradients are for atoms at rest. Vzz is the tensor's principal value of largest size. A coupling is the size of eQVzz/h, for the isotope's tabulated quadrupole moment Q (Stone, IAEA, INDC(NDS)-0833, 2021). A site's number counts its element's sites in the structure's order.", "Our tests had no ²H. Where water or a CH₃, NH₃ or NH₄ group turns, a measured coupling is an average, and can be far smaller.", "The remaining notes are on the crystal's structure and ground state.", "In a crystal of molecules, the gap in r²SCAN+rVV10 was typically 35 to 45% narrower than by G₀W₀ in our tests."], "caution": "Some of these results are doubtful; see the notes after them.", "values": {"sites": {"C1": {"Vzz_1e21_V_per_m2": 3.37, "asymmetry": 0.3}, "C2": {"Vzz_1e21_V_per_m2": -1.62, "asymmetry": 0.9}, "C3": {"Vzz_1e21_V_per_m2": 4.18, "asymmetry": 0.05}, "C4": {"Vzz_1e21_V_per_m2": -1.4, "asymmetry": 0.49}, "C5": {"Vzz_1e21_V_per_m2": 3.45, "asymmetry": 0.91}, "C6": {"Vzz_1e21_V_per_m2": -2.44, "asymmetry": 0.33}, "C7": {"Vzz_1e21_V_per_m2": 5.36, "asymmetry": 0.04}, "C8": {"Vzz_1e21_V_per_m2": 2.74, "asymmetry": 0.99}, "C9": {"Vzz_1e21_V_per_m2": 5.41, "asymmetry": 0.05}, "C10": {"Vzz_1e21_V_per_m2": 3.08, "asymmetry": 0.87}, "H1": {"Vzz_1e21_V_per_m2": 2.69, "asymmetry": 0.05, "isotope": "2H", "quadrupole_coupling_size_MHz": 0.186, "highest_NQR_line_MHz": 0.142}, "H2": {"Vzz_1e21_V_per_m2": 2.51, "asymmetry": 0.02, "isotope": "2H", "quadrupole_coupling_size_MHz": 0.173, "highest_NQR_line_MHz": 0.131}, "H3": {"Vzz_1e21_V_per_m2": 2.75, "asymmetry": 0.1, "isotope": "2H", "quadrupole_coupling_size_MHz": 0.19, "highest_NQR_line_MHz": 0.147}, "H4": {"Vzz_1e21_V_per_m2": 2.74, "asymmetry": 0.1, "isotope": "2H", "quadrupole_coupling_size_MHz": 0.189, "highest_NQR_line_MHz": 0.147}, "H5": {"Vzz_1e21_V_per_m2": 3.47, "asymmetry": 0.16, "isotope": "2H", "quadrupole_coupling_size_MHz": 0.24, "highest_NQR_line_MHz": 0.19}, "H6": {"Vzz_1e21_V_per_m2": 2.71, "asymmetry": 0.09, "isotope": "2H", "quadrupole_coupling_size_MHz": 0.187, "highest_NQR_line_MHz": 0.145}, "H7": {"Vzz_1e21_V_per_m2": 2.76, "asymmetry": 0.1, "isotope": "2H", "quadrupole_coupling_size_MHz": 0.191, "highest_NQR_line_MHz": 0.148}, "H8": {"Vzz_1e21_V_per_m2": 2.73, "asymmetry": 0.1, "isotope": "2H", "quadrupole_coupling_size_MHz": 0.188, "highest_NQR_line_MHz": 0.146}, "H9": {"Vzz_1e21_V_per_m2": 2.75, "asymmetry": 0.1, "isotope": "2H", "quadrupole_coupling_size_MHz": 0.19, "highest_NQR_line_MHz": 0.147}, "H10": {"Vzz_1e21_V_per_m2": 2.71, "asymmetry": 0.05, "isotope": "2H", "quadrupole_coupling_size_MHz": 0.187, "highest_NQR_line_MHz": 0.143}, "O1": {"Vzz_1e21_V_per_m2": -17.2, "asymmetry": 0.27, "isotope": "17O", "quadrupole_coupling_size_MHz": 10.7, "highest_NQR_line_MHz": 3.15}, "O2": {"Vzz_1e21_V_per_m2": 14.7, "asymmetry": 0.31, "isotope": "17O", "quadrupole_coupling_size_MHz": 9.12, "highest_NQR_line_MHz": 2.69}, "O3": {"Vzz_1e21_V_per_m2": -14.2, "asymmetry": 0.09, "isotope": "17O", "quadrupole_coupling_size_MHz": 8.76, "highest_NQR_line_MHz": 2.62}, "O4": {"Vzz_1e21_V_per_m2": 15.1, "asymmetry": 0.76, "isotope": "17O", "quadrupole_coupling_size_MHz": 9.37, "highest_NQR_line_MHz": 2.58}, "O5": {"Vzz_1e21_V_per_m2": 15.3, "asymmetry": 0.34, "isotope": "17O", "quadrupole_coupling_size_MHz": 9.46, "highest_NQR_line_MHz": 2.78}, "O6": {"Vzz_1e21_V_per_m2": -15.4, "asymmetry": 0.07, "isotope": "17O", "quadrupole_coupling_size_MHz": 9.52, "highest_NQR_line_MHz": 2.85}, "Br1": {"Vzz_1e21_V_per_m2": 74.8, "asymmetry": 0.16, "Vzz_axis": "towards a neighbouring C", "isotope": "79Br", "quadrupole_coupling_size_MHz": 559, "highest_NQR_line_MHz": 280}, "Br2": {"Vzz_1e21_V_per_m2": 82.2, "asymmetry": 0.04, "Vzz_axis": "towards a neighbouring C", "isotope": "79Br", "quadrupole_coupling_size_MHz": 614, "highest_NQR_line_MHz": 307}}}, "structure": {"cell": {"a": 16.259, "b": 6.192, "c": 13.27, "beta": 115.12}, "sites": [["C", "4a", 0, 0.0171, 0], ["C", "4a", 0.0267, 0.123, 0.4248], ["C", "4a", 0.0811, 0.1376, 0.0858], ["C", "4a", 0.1024, 0.2824, 0.4927], ["C", "4a", 0.1417, 0.3768, 0.417], ["C", "4a", 0.1674, 0.0172, 0.1328], ["C", "4a", 0.1682, 0.3121, 0.8356], ["C", "4a", 0.1759, 0.1753, 0.5902], ["C", "4a", 0.3583, 0.1173, 0.0632], ["C", "4a", 0.4576, 0.3928, 0.0662], ["H", "4a", 0.0498, 0.0184, 0.3758], ["H", "4a", 0.0742, 0.4153, 0.5227], ["H", "4a", 0.1307, 0.372, 0.7512], ["H", "4a", 0.1587, 0.1395, 0.8402], ["H", "4a", 0.2095, 0.2183, 0.2515], ["H", "4a", 0.2399, 0.3523, 0.8654], ["H", "4a", 0.3086, 0.0153, 0.0002], ["H", "4a", 0.3271, 0.2205, 0.1037], ["H", "4a", 0.4116, 0.0195, 0.125], ["H", "4a", 0.4676, 0.2873, 0.8675], ["O", "4a", 0.0765, 0.3152, 0.1221], ["O", "4a", 0.132, 0.4108, 0.9072], ["O", "4a", 0.1776, 0.2667, 0.3714], ["O", "4a", 0.235, 0.1059, 0.221], ["O", "4a", 0.3975, 0.2481, 0.0041], ["O", "4a", 0.4788, 0.424, 0.1641], ["Br", "4a", 0.2849, 0.3329, 0.661], ["Br", "4a", 0.4084, 0.2756, 0.4057]], "relaxed_in": "r²SCAN+rVV10", "starting_structure": "a measured one from the Crystallography Open Database"}, "ground_state": {"method": "r²SCAN+rVV10", "program": "dft", "energy_above_hull_meV_per_atom": 264, "magnetic_order": "none"}, "notes_on_the_results": {"notes": ["By Löwdin's projections, Br1's p orbital along the axis of Vzz holds 1.19 electrons, and the two across it 1.92 each on average; Br2's p orbital along the axis of Vzz holds 1.16 electrons, and the two across it 1.96 each on average. These counts move charge from anions to cations, so they compare only between sites with like neighbours, and to about 0.03 electron. In our tests such counts followed large changes of a gradient, but not always those of about 10%.", "Where the asymmetry is near 1, Vzz's sign and axis say little.", "The remaining notes are on the crystal's structure and ground state.", "Its volume ends 6% smaller than in the measured structure from which it began. The calculation leaves out thermal and zero-point expansion."]}, "run_times": {"this_property": ["r²SCAN+rVV10 single point with electric field gradients (56 atoms, 72 k-points): 51 s on 16 vCPUs (Intel Xeon).", "r²SCAN+rVV10 single point (56 atoms, 72 k-points): 44 s on 16 vCPUs (Intel Xeon).", "Together these used 25 vCPU-minutes."]}}